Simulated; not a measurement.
{"formula": "CsBi3Se5", "space_group": "Pnma", "property": "formation and cohesive energy", "units": {"formation energy": "eV per atom", "cohesive energy": "eV per atom"}, "notes": ["The measured volume is a single paper's, mostly at room temperature, and other papers' can differ from it by 1 or 2%.", "These energies are for 0 K, without zero-point motion, and without spin–orbit coupling unless their method names it.", "The starting structure is a measured one from the Crystallography Open Database, with 36 atoms in the primitive cell.", "A method without structure_from relaxed the crystal itself. Its time sums all of its runs on this crystal, with any search of magnetic orders. A method with structure_from starts from that ground state, whose runs its time leaves out, and so does one with relaxed_again_from, which then relaxes the crystal by its own method. Runs on elements and free atoms, which many crystals share, are mostly left out too. Machines differ, so like runs' times can differ severalfold. K-points are counted before symmetry."], "calculated": {"the local density approximation": [{"method": "LDA", "program": "our DFT code", "notes": ["Its PAW files were made for PBE, and in tests two programs' LDA formation energies typically differed by 0.01 eV per atom, and by 0.02 in oxides."], "values": {"formation energy": -0.571}, "volume_above_measured_percent": -6.5, "vCPU_hours": 0.92, "longest_run": "Our DFT code, LDA relaxation (36 atoms, 10 k-points, 6 steps): 48 s on 16 vCPUs (Intel Xeon)"}], "GGAs": [{"method": "AM05", "program": "VASP 6.6.1", "values": {"formation energy": -0.58}, "volume_above_measured_percent": 0.6}, {"method": "BLYP", "program": "our DFT code", "values": {"formation energy": -0.576}, "volume_above_measured_percent": 12.8, "vCPU_hours": 1.3, "longest_run": "Our DFT code, BLYP single point (36 atoms, 10 k-points, spin-polarised): 78 s on 4 vCPUs (AMD EPYC)"}, {"method": "PBE", "program": "VASP 6.6.1", "values": {"formation energy": -0.592}, "volume_above_measured_percent": 4.3}, {"method": "PBE", "program": "our DFT code", "values": {"formation energy": -0.596}, "volume_above_measured_percent": 4.4, "vCPU_hours": 0.8, "longest_run": "Our DFT code, PBE single point (36 atoms, 10 k-points, spin-polarised): 75 s on 4 vCPUs (AMD EPYC)"}, {"method": "PBEsol", "program": "our DFT code", "values": {"formation energy": -0.581}, "volume_above_measured_percent": -2.4, "vCPU_hours": 1.3, "longest_run": "Our DFT code, PBEsol single point with band energies (36 atoms, 10 k-points, bands at 50 k-points): 82 s on 16 vCPUs (Intel Xeon)"}, {"method": "PBEsol", "program": "VASP 6.6.1", "values": {"formation energy": -0.575}, "volume_above_measured_percent": -2.3}, {"method": "revPBE", "program": "our DFT code", "values": {"formation energy": -0.561}, "volume_above_measured_percent": 9.2, "vCPU_hours": 1.1, "longest_run": "Our DFT code, revPBE single point (36 atoms, 10 k-points, spin-polarised): 83 s on 4 vCPUs (AMD EPYC)"}, {"method": "RPBE", "program": "our DFT code", "values": {"formation energy": -0.552}, "volume_above_measured_percent": 10.7, "vCPU_hours": 1.3, "longest_run": "Our DFT code, RPBE single point (36 atoms, 10 k-points, spin-polarised): 78 s on 4 vCPUs (AMD EPYC)"}], "GGAs with dispersion forces": [{"method": "BEEF-vdW", "program": "VASP 6.6.1", "values": {"formation energy": -0.61}, "volume_above_measured_percent": 6.6}, {"method": "optB86b-vdW", "program": "VASP 6.6.1", "values": {"formation energy": -0.601}, "volume_above_measured_percent": -1.2}, {"method": "optB88-vdW", "program": "VASP 6.6.1", "values": {"formation energy": -0.615}, "volume_above_measured_percent": 0.6}, {"method": "PBE+D3", "program": "our DFT code", "values": {"formation energy": -0.597}, "volume_above_measured_percent": -2.1, "vCPU_hours": 0.88, "longest_run": "Our DFT code, PBE+D3 single point (36 atoms, 10 k-points, spin-polarised): 75 s on 4 vCPUs (AMD EPYC)"}, {"method": "rev-vdW-DF2", "program": "VASP 6.6.1", "values": {"formation energy": -0.592}, "volume_above_measured_percent": -0.7}, {"method": "revPBE+D3", "program": "our DFT code", "values": {"formation energy": -0.589}, "volume_above_measured_percent": -3.2, "vCPU_hours": 0.92, "longest_run": "Our DFT code, revPBE+D3 single point (36 atoms, 10 k-points, spin-polarised): 82 s on 4 vCPUs (AMD EPYC)"}, {"method": "rVV10", "program": "VASP 6.6.1", "values": {"formation energy": -0.586}, "volume_above_measured_percent": 2.1}, {"method": "vdW-DF-cx", "program": "VASP 6.6.1", "values": {"formation energy": -0.592}, "volume_above_measured_percent": -2.4}, {"method": "vdW-DF2", "program": "VASP 6.6.1", "values": {"formation energy": -0.6}, "volume_above_measured_percent": 10.9}, {"method": "vdW-DF3-opt2", "program": "VASP 6.6.1", "values": {"formation energy": -0.588}, "volume_above_measured_percent": -1.5}], "meta-GGAs": [{"method": "LAK", "program": "VASP 6.6.1", "values": {"formation energy": -0.598}, "volume_above_measured_percent": 6.5}, {"method": "MS2", "program": "VASP 6.6.1", "values": {"formation energy": -0.595}, "volume_above_measured_percent": 0.1}, {"method": "revTPSS", "program": "VASP 6.6.1", "notes": ["In our tests this functional took one or more elements, which it isn't run on, to energies that seem too low by over 0.1 eV per atom. A compound could do the same."], "values": {"formation energy": -0.636}, "volume_above_measured_percent": 1.1}, {"method": "r²SCAN", "program": "our DFT code", "values": {"formation energy": -0.676, "cohesive energy": 2.92}, "volume_above_measured_percent": 1.5, "vCPU_hours": 1.7, "longest_run": "Our DFT code, r²SCAN single point with band energies (36 atoms, 10 k-points, bands at 50 k-points): 96 s on 16 vCPUs (AMD EPYC)"}, {"method": "r²SCAN", "program": "VASP 6.6.1", "values": {"formation energy": -0.674, "cohesive energy": 2.91}, "volume_above_measured_percent": 1.5}, {"method": "r²SCAN+D3", "program": "our DFT code", "values": {"formation energy": -0.683}, "volume_above_measured_percent": -1.4, "vCPU_hours": 1.5, "longest_run": "Our DFT code, r²SCAN+D3 single point with band energies (36 atoms, 10 k-points, bands at 50 k-points): 99 s on 16 vCPUs (Intel Xeon)"}, {"method": "r²SCAN+D4", "program": "our DFT code", "values": {"formation energy": -0.674}, "volume_above_measured_percent": -0.4, "vCPU_hours": 1.1, "longest_run": "Our DFT code, r²SCAN+D4 single point with band energies (36 atoms, 10 k-points, bands at 42 k-points): 55 s on 16 vCPUs (Intel Xeon)"}, {"method": "r²SCAN+rVV10", "program": "our DFT code", "values": {"formation energy": -0.682, "cohesive energy": 3.12}, "volume_above_measured_percent": -1.6, "vCPU_hours": 1.0, "H100_GPU_hours": 0.001, "longest_run": "Our DFT code, r²SCAN+rVV10 single point (36 atoms, 42 k-points): 2.2 min on 4 vCPUs (Intel Xeon Platinum 8259CL)"}, {"method": "r²SCAN-L", "program": "VASP 6.6.1", "notes": ["In our tests this functional took one or more elements, which it isn't run on, to energies that seem too low by over 0.1 eV per atom. A compound could do the same."], "values": {"formation energy": -0.668}, "volume_above_measured_percent": 1.4}, {"method": "SCAN", "program": "VASP 6.6.1", "values": {"formation energy": -0.565}, "volume_above_measured_percent": 0.5}, {"method": "r²SCAN+rVV10, corrected for spin–orbit coupling", "program": "our DFT code", "structure_from": "r²SCAN+rVV10", "spin_orbit_shift_from": {"formation energy": "r²SCAN+rVV10+SOC in our DFT code"}, "values": {"formation energy": -0.591}, "H100_GPU_hours": 0.0015, "longest_run": "Our DFT code, r²SCAN+rVV10+SOC single point with band energies (36 atoms, 8 k-points, bands at 16 k-points): 5 s on one H100 GPU"}, {"method": "r²SCAN, corrected for spin–orbit coupling", "program": "our DFT code", "structure_from": "r²SCAN", "spin_orbit_shift_from": {"formation energy": "r²SCAN+SOC in our DFT code"}, "values": {"formation energy": -0.583}, "vCPU_hours": 0.48, "longest_run": "Our DFT code, r²SCAN+SOC single point with band energies (36 atoms, 8 k-points, bands at 17 k-points): 1.8 min on 16 vCPUs (AMD EPYC)"}], "hybrid functionals": [{"method": "B3LYP", "program": "our DFT code", "values": {"formation energy": -0.604}, "volume_above_measured_percent": 8.8, "vCPU_hours": 6.4, "longest_run": "Our DFT code, B3LYP relaxation (36 atoms, 10 k-points, 8 steps): 7.5 min on 32 vCPUs (Intel Xeon)"}, {"method": "HSE06", "program": "our DFT code", "values": {"formation energy": -0.618}, "volume_above_measured_percent": 1.8, "vCPU_hours": 5.0, "longest_run": "Our DFT code, HSE06 relaxation (36 atoms, 10 k-points, 7 steps): 3.2 min on 32 vCPUs (AMD EPYC)"}, {"method": "HSE06", "program": "VASP 6.6.1", "values": {"formation energy": -0.621}, "volume_above_measured_percent": 1.6}, {"method": "HSE06+D3", "program": "our DFT code", "values": {"formation energy": -0.653}, "volume_above_measured_percent": -6.4, "vCPU_hours": 4.0, "longest_run": "Our DFT code, HSE06+D3 relaxation (36 atoms, 10 k-points, 8 steps): 2.8 min on 32 vCPUs (AMD EPYC)"}, {"method": "HSEsol", "program": "our DFT code", "values": {"formation energy": -0.625}, "volume_above_measured_percent": -2.7, "vCPU_hours": 36, "longest_run": "Our DFT code, HSEsol relaxation (36 atoms, 10 k-points, 6 steps): 52 min on 32 vCPUs (AMD EPYC)"}, {"method": "PBE0", "program": "our DFT code", "values": {"formation energy": -0.625}, "volume_above_measured_percent": 1.7, "vCPU_hours": 4.7, "longest_run": "Our DFT code, PBE0 relaxation (36 atoms, 10 k-points, 7 steps): 3.7 min on 32 vCPUs (AMD EPYC)"}, {"method": "r²SCAN0", "program": "our DFT code", "values": {"formation energy": -0.663}, "volume_above_measured_percent": 0.3, "vCPU_hours": 7.3, "longest_run": "Our DFT code, r²SCAN0 relaxation (36 atoms, 10 k-points, 6 steps): 9.2 min on 32 vCPUs (AMD EPYC)"}, {"method": "r²SCANh", "program": "our DFT code", "values": {"formation energy": -0.673}, "volume_above_measured_percent": 1.0, "vCPU_hours": 5.2, "longest_run": "Our DFT code, r²SCANh relaxation (36 atoms, 10 k-points, 6 steps): 4.2 min on 32 vCPUs (AMD EPYC)"}, {"method": "HSE06, corrected for spin–orbit coupling", "program": "our DFT code", "structure_from": "HSE06", "spin_orbit_shift_from": {"formation energy": "r²SCAN+SOC in our DFT code"}, "values": {"formation energy": -0.524}, "vCPU_hours": 8.5, "longest_run": "Our DFT code, HSE06+SOC single point with band energies (36 atoms, 6 k-points, bands at 3 k-points): 15 min on 32 vCPUs (AMD EPYC)"}]}, "without_a_value": [{"methods": ["r²SCAN in ABINIT"], "why": "It gave no result. Our own script stopped ABINIT's run of band energies, because its log had been silent for 30 minutes. But ABINIT logs only the first k-point of such a run, so it was probably still working. That is listed as an error, though the stop was ours."}, {"methods": ["OFR2 in VASP"], "why": "Our set-up doesn't run it."}]}